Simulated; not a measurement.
{"formula": "YNiAl", "space_group": "P-62m", "property": "relaxed structure and ground state", "method": {"name": "vdW-DF3-opt2", "program": "VASP 6.6.1", "in_general": "The crystal is relaxed with density functional theory in VASP, a plane-wave PAW code, using vdW-DF3-opt2, a nonlocal van der Waals functional, with spin. DFT starts from a learned potential's guess (PET-MAD or PET-OMat) where that lies near the starting structure, and from the starting structure too where the guess goes far. A few collinear magnetic orders are tried wherever a moment survives, and the relaxation keeps the starting symmetry unless such an order lowers it. All this is at 0 K, for perfectly ordered crystals, without zero-point energy, spin–orbit coupling or a Hubbard U. VASP gives the energies, forces and stresses, and our own optimiser moves the atoms and the cell, with the stress corrected for the finite cutoff."}, "values": {"volume_Å3_per_atom": 17.89, "density_g_per_cm3": 5.4, "formation_energy_eV_per_atom": -0.643, "band_gap_eV": 0.0, "magnetic_order": "none"}, "structure": {"cell": {"a": 6.909, "c": 3.894}, "sites": [["Y", "3f", 0.4154, 0, 0], ["Ni", "1a", 0, 0, 0], ["Ni", "2d", "1/3", "2/3", 0.5], ["Al", "3g", 0.7645, 0, 0.5]], "relaxed_in": "vdW-DF3-opt2", "starting_structure": "a calculated one from the Materials Project", "before_relaxation": {"space_group": "P-62m", "cell": {"a": 6.938, "c": 3.888}, "sites": [["Y", "3f", 0.417, 0, 0], ["Ni", "1a", 0, 0, 0], ["Ni", "2d", "1/3", "2/3", 0.5], ["Al", "3g", 0.7675, 0, 0.5]]}}, "notes_on_the_results": {"notes": ["Relaxed YNiAl: space group P-62m, 9 atoms in the primitive cell, 17.89 Å³ per atom, 5.40 g/cm³", "Neighbours: Y has 5 Ni (4 at 2.85 and 1 at 2.87 Å), 6 Al (2 at 3.10 and 4 at 3.16 Å) and 4 Y at 3.60 Å. Ni1 has 6 Al at 2.54 Å and 3 Y at 2.87 Å. Ni2 has 3 Al at 2.70 Å and 6 Y at 2.85 Å. Al has 4 Ni (2 at 2.54 and 2 at 2.70 Å), 2 Al at 2.82 Å and 6 Y (2 at 3.10 and 4 at 3.16 Å). The shortest Ni–Ni distance is 3.89 Å.", "Formation energy: −0.643 eV per atom, from hcp Y (space group P6_3/mmc), ferromagnetic fcc Ni (space group Fm-3m) and fcc Al (space group Fm-3m).", "Magnetism: no moments. No lower state came from starting with parallel or opposed spins.", "Band gap (vdW-DF3-opt2): none, so it is a metal. The density of states at the Fermi level, averaged over about 0.1 eV, is 0.83 per eV per atom."]}, "run_times": {"this_calculation": ["VASP, vdW-DF3-opt2 single point, 14 runs (9 atoms): from 68 s to 4.6 min (both of those: 200 k-points, spin-polarised, light settings) on 16 vCPUs, summing to 29 min.", "VASP, vdW-DF3-opt2 single point, 4 runs (18 atoms, spin-polarised, light settings): from 7.8 min to 17 min (both of those: 100 k-points) on 32 vCPUs, summing to 46 min.", "The learned potential PET-OMat, finite-difference Hessian to precondition DFT's relaxation, 2 runs (9 atoms): 12 s each on 4 vCPUs (AMD EPYC).", "VASP, vdW-DF3-opt2 relaxation, 2 runs (9 atoms): 11 min (200 k-points, 9 steps) and 12 min (360 k-points, 7 steps) on 16 vCPUs.", "VASP, vdW-DF3-opt2 single point with band energies (9 atoms, 360 k-points, bands at 88 k-points): 3.5 min on 16 vCPUs (AMD EPYC).", "Together these used 39 vCPU-hours."]}}